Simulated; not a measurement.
{"formula": "K2TmSbTe4", "space_group": "P2/m", "property": "refractive index and optical absorption", "method": {"name": "r²SCAN+rVV10 by independent particles, moved to HSE06's gap, without excitons, local fields, phonons or spin–orbit coupling", "program": "our DFT code", "known_error": "We have no test with 4f electrons held in the core, and in our tests on 54 other crystals with direct gaps over 1.2 eV, it missed the refractive index measured below the gap by 3% on average."}, "notes": ["If p, d or f levels of Sb and Te form a band edge, spin–orbit coupling mixes them, which can shrink the spread between polarisations. The 4f electrons of Tm are held in the core, so every transition from or to them is missing, and the real crystal can absorb light below these onsets.", "The onsets share the error of HSE06's gap. In our tests on six semiconductors with 4f electrons in the core, HSE06's gap was narrower than the measured one, mostly an edge of absorption, by 0.35 eV on average and by up to 0.6.", "Coordinates of k are in the reciprocal axes of the conventional cell.", "The remaining notes are on the crystal's structure and ground state.", "Tm is calculated as trivalent, with its 4f electrons held in the core, so their moment and levels are left out. Its PAW file is pslibrary's, regenerated with an added f projector that was set by agreement with VASP.", "Tm's empty 4f level may really lie below the conduction band, and narrow the gap.", "The gap in r²SCAN+rVV10 is typically 20 to 30% too narrow, by our tests.", "With spin–orbit coupling a gap in r²SCAN+rVV10 is usually too narrow, so it needn't be nearer the real one than the gap without.", "The ground state's values with spin–orbit coupling are our DFT code's without it, plus the changes that VASP finds in r²SCAN, since our DFT code can't add it with our PAW files that hold 4f electrons in the core."], "caution": "Some of these results are doubtful; see the notes after them.", "structure": {"cell": {"a": 7.728, "b": 4.425, "c": 8.481, "beta": 107.36}, "sites": [["K", "1a", 0, 0, 0], ["K", "1e", 0.5, 0.5, 0], ["Tm", "1f", 0, 0.5, 0.5], ["Sb", "1g", 0.5, 0, 0.5], ["Te", "2m", 0.2337, 0, 0.7074], ["Te", "2n", 0.2608, 0.5, 0.2916]], "relaxed_in": "r²SCAN+rVV10", "starting_structure": "a calculated one from the Alexandria database"}, "values": {"refractive_index_at_long_wavelengths": 3.01, "electronic_permittivity": 9.05, "refractive_index_at_589_nm": 3.97, "refractive_index_at_589_nm_by_polarisation": {"nearly perpendicular to the ab plane": 3.16, "at 3° from a": 4.28, "along b": 4.35}, "birefringence_at_long_wavelengths": 0.41, "birefringence_at_589_nm": 1.194, "abbe_number": null, "onset_of_direct_absorption_at_1_per_μm_eV": 1.91, "onset_above_band_gap_eV": 0.16, "onset_of_direct_absorption_at_10_per_μm_eV": 2.26, "direct_absorption_at_589_nm_per_μm": 2.0, "efficiency_of_an_ideal_solar_cell_0.5_μm_thick_by_direct_absorption_percent": 22.6}, "ground_state": {"method": "r²SCAN+rVV10", "program": "our DFT code", "energy_above_hull_meV_per_atom": 1, "magnetic_order_without_4f_moments": "none"}, "notes_on_the_results": {"notes": ["Every transition is moved up by 0.26 eV, which makes the least direct gap 1.79 eV, as in HSE06. The band gap in HSE06 is 1.75 eV, and without phonons nothing is absorbed between the two.", "The transition across r²SCAN+rVV10's least direct gap, at the zone-boundary point k = (0.5, 0, 0), is allowed: its Kane energy 2|p|²/m is 1.93 eV, as a mean over polarisations.", "Some polarisation reaches 1 per μm at 1.81 eV, and at 2.33 eV all of them do, a spread of 0.52 eV. The first polarisation lies at 8° from a and the last nearly perpendicular to the ab plane, 87° apart.", "Up to 9 eV, the mean ε₂, smoothed by 0.1 eV, has peaks of 14 at 3.4 eV and 6.4 at 6.4 eV.", "Light of 589 nm lies above the direct gap, so the index there is the real part of a complex one, which we haven't tested and which can change fast with the wavelength. The mean index rises by 0.7089 from 656 to 486 nm, for an Abbe number of 4.2, which doesn't count, since the crystal absorbs at or near those wavelengths.", "Sunlight (AM1.5G) offers 21.1 mA/cm² above the band gap of 1.75 eV, of which a film 500 nm thick on a mirror, with no reflection at its front, absorbs 17.0. With only the radiative loss of a perfect absorber with that gap, a film's efficiency would be 22.6%.", "Spin–orbit coupling, which is left out, narrows the least direct gap by an estimated 0.18 eV, and may move the onsets by as much. The absorption at 589 nm could then be much stronger.", "The remaining notes are on the crystal's structure and ground state.", "The ground state's band edges weren't searched for again with spin–orbit coupling, so its gap with that may be too wide."]}, "run_times": {"this_property": ["Our DFT code, HSE06 single point with band energies (8 atoms, 45 k-points, bands at 8 k-points): 78 s on 16 vCPUs (AMD EPYC).", "Our DFT code, r²SCAN+rVV10 single point with independent-particle optics (8 atoms, 72 k-points, 36-point k-mesh for the optics, 107 bands, k·p interpolation between the k-points): 77 s on 4 vCPUs (Intel Xeon).", "Our DFT code, r²SCAN+rVV10 single point with independent-particle optics (8 atoms, 72 k-points, 1 k-point for the optics, 22 empty bands): 39 s on 4 vCPUs (Intel Xeon).", "Together these used 29 vCPU-minutes."]}}